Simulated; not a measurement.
{"formula": "CsCrSnF6", "space_group": "Cm", "property": "refractive index and optical absorption", "method": {"name": "r²SCAN+U by independent particles, moved to HSE06's gap, without excitons, local fields, phonons or spin–orbit coupling", "program": "dft", "known_error": "We have no test on magnets, and in our tests on 54 other crystals with direct gaps over 1.2 eV, it missed the refractive index measured below the gap by 3% on average."}, "notes": ["In a magnet one shift for all transitions is crude, and those within an ion's own shell, which colour many such crystals, are missing.", "The onsets share the error of HSE06's gap. In our tests on 44 magnetic insulators of 3d metals, HSE06 missed the measured gap, mostly an edge of absorption, by 0.7 eV on average, and was usually too wide.", "Coordinates of k are in the reciprocal axes of the conventional cell.", "The remaining notes are on the crystal's structure and ground state.", "In our tests on five chlorides and bromides, the gap in r²SCAN with a U was up to 1.5 eV too narrow. We have tested no fluoride, whose gap may be several eV too narrow.", "r²SCAN+U can choose the wrong magnetic order, or give one to a crystal that really has none."], "caution": "The crystal's structure or ground state is in some doubt; see the notes after the results.", "values": {"refractive_index_at_long_wavelengths": 1.59, "electronic_permittivity": 2.53, "refractive_index_at_589_nm": 1.61, "refractive_index_at_589_nm_by_polarisation": {"at 11° from c": 1.58, "along b": 1.61, "at 11° from a": 1.63}, "birefringence_at_long_wavelengths": 0.049, "birefringence_at_589_nm": 0.053, "abbe_number": 44, "onset_of_direct_absorption_at_1_per_μm_eV": 5.05, "onset_above_band_gap_eV": 0.1, "onset_of_direct_absorption_at_10_per_μm_eV": 6.4, "direct_absorption_at_589_nm_per_μm": 0, "efficiency_of_an_ideal_solar_cell_0.5_μm_thick_by_direct_absorption_percent": 0.0}, "structure": {"cell": {"a": 9.788, "b": 5.825, "c": 5.765, "beta": 90.06}, "sites": [["Cs", "2a", 0, 0, 0], ["Cr", "2a", 0.3475, 0, 0.4105], ["Sn", "2a", 0.6581, 0, 0.4949], ["F", "2a", 0.2123, 0, 0.6333], ["F", "2a", 0.5107, 0, 0.205], ["F", "4b", 0.25, 0.2411, 0.246], ["F", "4b", 0.4563, 0.2245, 0.5626]], "relaxed_in": "r²SCAN+U (U = 1 eV on Cr)", "starting_structure": "a calculated one from the Alexandria database"}, "ground_state": {"method": "r²SCAN+U", "program": "dft", "energy_above_hull_meV_per_atom": 21, "magnetic_order": "ferromagnetic", "kind_of_order_is_decided_in_this_method": false}, "notes_on_the_results": {"notes": ["Every transition is moved up by 1.31 eV, which makes the least direct gap 5.02 eV, as in HSE06. The band gap in HSE06 is 4.95 eV, and without phonons nothing is absorbed between the two.", "The transition across r²SCAN+U's least direct gap, at the zone-boundary point k = (0.5, 0.5, −0.5), is weak: its Kane energy 2|p|²/m is 0.05 eV, as a mean over polarisations. The first transition at that point whose mean Kane energy is 1 eV or more lies 1.71 eV higher.", "Some polarisation reaches 1 per μm at 5.02 eV, and each has done so by 5.45 eV. But they don't all reach it at once until 6.35 eV.", "Up to 12 eV, the mean ε₂, smoothed by 0.1 eV, has peaks of 3.1 at 7.9 eV and 2.8 at 9.6 eV.", "The remaining notes are on the crystal's structure and ground state.", "The crystal's relaxation began in space group P1 with 9 atoms in the primitive cell, and ended within 0.03 Å of the higher symmetry of space group Cm.", "The magnetic order is undecided, since the lowest states are too close to rank with confidence.", "The gap depends on the order: in r²SCAN+U and on the same k-points, another state, with opposed spins and no net moment, has a gap that is 0.20 eV wider."]}, "run_times": {"this_property": ["HSE06 single point with band energies (9 atoms, 48 k-points, bands at 6 k-points, spin-polarised): 41 s on 16 vCPUs (Intel Xeon).", "r²SCAN+U single point with independent-particle optics (9 atoms, 280 k-points, 140-point k-mesh for the optics, 79 bands, k·p interpolation between the k-points, spin-polarised): 31 s on 16 vCPUs (AMD EPYC).", "r²SCAN+U single point with independent-particle optics (9 atoms, 280 k-points, 1 k-point for the optics, 24 empty bands, spin-polarised): 81 s on 16 vCPUs (Intel Xeon).", "Together these used 41 vCPU-minutes."]}}